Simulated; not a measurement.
{"formula": "Cs2HgZnF6", "space_group": "Fm-3m", "property": "orbital make-up of the electronic states", "method": {"name": "r²SCAN, with Löwdin's projections of the states", "program": "our DFT code", "known_error": "In our tests on 61 crystals, our DFT code and VASP agreed within 0.05 eV on a centre and 1 point on a share nine times in ten, but another choice of orbitals often changes a share by 10 to 60% of itself, and typically moves a centre by 0.1 eV, or by 0.3 for an early metal's d and 0.7 for a metal's p."}, "notes": ["Our DFT code projects the states on free atoms' orbitals, made orthogonal by Löwdin's method, and our own script averages over energy, so counts and shares are approximate.", "A shell's centre is the mean energy of the middle 80% of its filled states, over all its element's atoms, and its marks are the means around their 10% and 90% points. Its count includes its share of the bonds, so a formally empty shell has one too.", "What a shell has below the lowest energy that is counted, as in the 2s bands of N, O and F, is left out, so its count can be short.", "In our tests against measurement (in arXiv:1505.05245 and arXiv:2007.11150), r²SCAN put the d states of Zn and Cd 1.6 to 3.2 eV too high.", "Energies are from the valence-band top, and states are counted down to −12 eV, or −17 for Cs 5p, Hg 5d and Zn 3d. A shell may have gaps between its marks, so its centre is a mean and needn't be a level. Weight in a distant band can pull a mark far out, and the centre too.", "The shares of the highest filled and the lowest empty state are means over any states that are degenerate with them. Those within 0.3 eV can differ, since a flatter band nearby can outweigh that state.", "The empty d shell of Cs isn't projected on, so the other atoms' shares take in part of that weight.", "These states are calculated without spin–orbit coupling, which would split Cs 5p and Hg 5d.", "The remaining notes are on the crystal's structure and ground state.", "The gap of a halide in r²SCAN is typically 25 to 35% too narrow, by our tests."], "caution": "Some of these results are doubtful; see the notes after them.", "structure": {"cell": {"a": 8.771}, "sites": [["Cs", "8c", 0.25, 0.25, 0.25], ["Hg", "4a", 0, 0, 0], ["Zn", "4b", 0.5, 0.5, 0.5], ["F", "24e", 0.2659, 0, 0]], "relaxed_in": "r²SCAN", "starting_structure": "a calculated one from the Alexandria database"}, "values": {"filled_shells": {"Cs 5p": {"electrons_per_atom": 6.0, "centre_eV": -5.34, "lower_mark_eV": -5.9, "upper_mark_eV": -3.3}, "Hg 5d": {"electrons_per_atom": 9.9, "centre_eV": -4.34, "lower_mark_eV": -5.6, "upper_mark_eV": -1.7}, "Zn 3d": {"electrons_per_atom": 9.9, "centre_eV": -3.4, "lower_mark_eV": -4.7, "upper_mark_eV": -1.4}, "F 2p": {"electrons_per_atom": 5.8, "centre_eV": -2.31, "lower_mark_eV": -5.0, "upper_mark_eV": -1.3}}, "shares_within_0.3_eV_of_the_valence_band_top_percent": {"F 2p": 64, "Zn 3d": 19, "Hg 5d": 16, "the rest": 1}, "shares_within_0.3_eV_of_the_conduction_band_bottom_percent": {"F 2p": 8, "the rest": 92}, "shares_of_the_highest_filled_state_percent": {"F 2p": 64, "Zn 3d": 19, "Hg 5d": 16, "the rest": 1}, "shares_of_the_lowest_empty_state_percent": {"F 2p": 5, "the rest": 95}}, "ground_state": {"method": "r²SCAN", "program": "our DFT code", "energy_above_hull_meV_per_atom": 0, "magnetic_order": "none"}, "notes_on_the_results": {"notes": ["The highest energy at which Cs 5p holds most of the states is −5.06 eV, with no empty range between that and the next filled states.", "The rest of the states lies in shells that aren't named, such as most elements' outer s, or in no orbital, as between the atoms. At the conduction-band bottom it is so large that the named shells are a poor description. Most metals' empty p shells aren't projected on, so their neighbours' counts and shares take in part of that weight."]}, "run_times": {"this_property": ["Our DFT code, r²SCAN single point with density of states (10 atoms, 5×5×5 k-mesh, 11×11×11 k-mesh for the density of states): 8 s on 16 vCPUs (Intel Xeon)."]}}